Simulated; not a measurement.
{"formula": "C3H8Cl4N2O2W", "space_group": "P2_1/c", "property": "relaxed structure and formation energy", "method": {"name": "r²SCAN+rVV10", "program": "dft", "known_error": "On molecular and organic crystals with hydrogen in our tests, none with a Hubbard U, it put 14 formation energies 0.1 eV per atom below their measured enthalpies, and made volumes 5% too small, on average. Its competing phases and elements may have used any of our builds. Put on one zero, their energies agreed within 0.13 meV per atom in nine of ten, but about one magnetic run in fifty ended in another state."}, "notes": ["DFT took every step of the relaxation. No distortion of lower symmetry was looked for, except any that an order of spins or orbitals brings, so the crystal may be unstable against one.", "The values with spin–orbit coupling rest on a further run, with no atom moved. All the others leave it out.", "The hull is built from a list of measured and predicted phases of these elements, in the same method. Most of those were relaxed by a learned potential and then loosely by DFT, which in a few left the potential's cell as it was.", "Without a U, a chloride of W may be bound much too strongly: in our one test, r²SCAN+rVV10 made the formation energy of WCl₅ 25% more negative than its measured enthalpy (NIST-JANAF tables).", "In our tests the cohesive energies of 22 transition metals missed by 0.4 eV per atom on average, and a compound carries its elements' errors in proportion.", "The formation energy leaves out zero-point energy, which matters with so much hydrogen, and in our tests those of compounds rich in N–H bonds lay 0.06 to 0.19 eV per atom below their measured enthalpies.", "The cohesive energy is relative to free atoms, and not to free molecules.", "An organic compound can lie far above the hull and still keep, since its bonds change only over high barriers.", "The groups are judged by their atoms' distances, and leave out bonds to metals.", "A label such as N1 counts that element's sites, in the structure's order."], "caution": "Some of these results are doubtful; see the notes after them.", "structure": {"cell": {"a": 9.268, "b": 10.055, "c": 14.711, "beta": 131.4}, "sites": [["N", "4e", 0.0386, 0.1061, 0.1358], ["N", "4e", 0.1714, 0.7397, 0.5317], ["H", "4e", 0.0519, 0.6119, 0.3484], ["H", "4e", 0.1926, 0.7097, 0.099], ["H", "4e", 0.2182, 0.6947, 0.9169], ["H", "4e", 0.1748, 0.5777, 0.7126], ["H", "4e", 0.2894, 0.4393, 0.8117], ["H", "4e", 0.3702, 0.672, 0.5168], ["H", "4e", 0.3019, 0.0382, 0.1972], ["H", "4e", 0.4057, 0.6647, 0.0729], ["W", "4e", 0.2876, 0.225, 0.5147], ["C", "4e", -0.0104, 0.1676, 0.0388], ["C", "4e", 0.2114, 0.0272, 0.2192], ["C", "4e", 0.2973, 0.7366, 1.0074], ["O", "4e", 0.0943, 0.1572, 1.0109], ["O", "4e", 0.4393, 0.1194, 0.5244], ["Cl", "4e", 0.025, 0.0795, 0.3871], ["Cl", "4e", 0.1787, 0.1567, 0.8439], ["Cl", "4e", 0.3535, 0.1391, 0.685], ["Cl", "4e", 0.4861, 0.6079, 0.37]], "relaxed_in": "r²SCAN+rVV10", "before_relaxation": {"source": "a measured one from the Crystallography Open Database", "space_group": "P2_1/c", "cell": {"a": 9.483, "b": 10.127, "c": 14.673, "beta": 130.23}, "sites": [["N", "4e", 0.0631, 0.1048, 0.1435], ["N", "4e", 0.1371, 0.7431, 0.513], ["H", "4e", 0.0108, 0.6137, 0.3401], ["H", "4e", 0.1666, 0.7139, 0.0753], ["H", "4e", 0.191, 0.6986, 0.9078], ["H", "4e", 0.2203, 0.554, 0.6796], ["H", "4e", 0.2348, 0.5087, 0.7899], ["H", "4e", 0.3104, 0.6767, 0.4894], ["H", "4e", 0.3382, 0.074, 0.2554], ["H", "4e", 0.361, 0.6789, 0.0472], ["W", "4e", 0.2762, 0.225, 0.5005], ["C", "4e", 0.0157, 0.169, 0.046], ["C", "4e", 0.2278, 0.022, 0.2238], ["C", "4e", 0.2596, 0.738, 0.987], ["O", "4e", 0.083, 0.1539, 0.989], ["O", "4e", 0.4195, 0.1188, 0.506], ["Cl", "4e", 0.0163, 0.0965, 0.3628], ["Cl", "4e", 0.2226, 0.1259, 0.861], ["Cl", "4e", 0.3108, 0.1185, 0.6544], ["Cl", "4e", 0.4911, 0.6434, 0.3531]]}}, "values": {"formation_energy_eV_per_atom": -0.694, "energy_above_hull_meV_per_atom": 183, "cohesive_energy_eV_per_atom": 4.23, "band_gap_eV": 1.27, "gap_is_direct": false, "least_direct_gap_eV": 1.32, "density_g_per_cm3": 2.78, "volume_Å3_per_atom": 12.85, "magnetic_order": "none", "formation_energy_with_spin_orbit_eV_per_atom": -0.691, "band_gap_with_spin_orbit_eV": 1.27, "least_direct_gap_with_spin_orbit_eV": 1.31, "covalent_groups_of_non_metals_per_formula_unit": {"C3H8N2O": 1}, "dimensions_of_bonding": 0, "is_polar": false, "nearest_neighbours_Å": {"N–H": 1.01, "H–C": 1.09, "C–O": 1.28, "W–O": 1.69, "W–Cl": 2.32}, "neighbours": {"N1 and N2": "1 H at 1.01 Å and 2 C at 1.33 to 1.45 Å (C–N–C 124 to 125°)", "H1": "1 N at 1.01 Å, facing 1 Cl at 2.96 Å (N–H···Cl 111°, beyond van der Waals contact)", "H2": "1 N at 1.01 Å, facing 1 Cl at 2.52 Å (N–H···Cl 134°)", "H3, H4, H5, H6, H7 and H8": "1 C at 1.09 Å", "W": "2 O at 1.69 and 2.12 Å and 4 Cl (3 at 2.32 and 1 at 2.35 Å) [WO₂Cl₄ octahedron, uneven bonds, angles 81 to 99°]", "C1": "1 O at 1.28 Å and 2 N at 1.33 Å", "C2 and C3": "3 H at 1.09 Å and 1 N at 1.45 Å", "O1": "1 C at 1.28 Å and 1 W at 2.12 Å (C–O–W 139°)", "O2": "1 W at 1.69 Å", "Cl1, Cl2, Cl3 and Cl4": "1 W at 2.32 to 2.35 Å"}, "lowest_mixture_of_other_formulas": [{"formula": "NH4Cl", "space_group": "P-43m", "share_of_atoms": 0.6, "formation_energy_eV_per_atom": -0.706, "structure_is_from": "the Materials Project"}, {"formula": "WO2Cl2", "space_group": "Cc", "share_of_atoms": 0.25, "formation_energy_eV_per_atom": -1.815, "structure_is_from": "our own calculations"}, {"formula": "C", "share_of_atoms": 0.15}], "energy_above_that_mixture_meV_per_atom": 183}, "measured": ["The calculation began from the structure of COD 7055727 (doi:10.1039/C6NJ01822J).", "Measured: volume 13.45 Å³/atom (100 K, diffraction)."], "notes_on_the_results": {"notes": ["The crystal's relaxation moved far from the starting structure.", "The strongest bonds, judged by their lengths, form separate WC₃O₂N₂H₈Cl₄ groups, and the shortest contact between those is H–H at 2.37 Å. Between atoms other than H it is O–O at 2.93 Å.", "Started from a learned potential's guess instead, DFT ends with 72 of the 80 atoms over 0.15 Å from the places that are given, by up to 0.76 Å for Cl, in a cell that is strained by up to 4%. That is 67 meV higher for all 80 atoms together, though on another k-mesh.", "The formation energy is relative to N₂ molecules, H₂ molecules, bcc W, graphite, O₂ molecules and Cl₂ molecules.", "No moments survive from a start with parallel spins.", "The band gap is indirect, from the zone-boundary point k = (0.5, 0.5, −1) to Γ. The least direct gap lies at Γ. Here k is in the reciprocal axes of the conventional cell.", "In our tests on crystals of molecules, so narrow a gap in r²SCAN+rVV10 was typically 25 to 40% narrower than HSE06's."]}, "run_times": {"relaxation_and_ground_state": ["The learned potential PET-MAD, first guess at the structure, which DFT may not use (80 atoms): 64 s on 4 vCPUs (AMD EPYC).", "r²SCAN+rVV10 single point, 3 runs (80 atoms, 8 k-points): from 13 s to 22 s (both of those: spin-polarised) on 16 vCPUs, summing to 52 s.", "r²SCAN+rVV10 relaxation, 6 runs (80 atoms): from 23 s (12 k-points, 2 steps) to 1.8 min (8 k-points, 18 steps) on 16 vCPUs (Intel Xeon), summing to 5.9 min.", "r²SCAN+rVV10 single point with band energies, 2 runs (80 atoms, 12 k-points): 21 s (bands at 11 k-points) and 77 s (bands at 57 k-points) on 16 vCPUs (Intel Xeon).", "r²SCAN+rVV10+SOC single point with band energies (80 atoms, 8 k-points, bands at 14 k-points): 1.8 min on 16 vCPUs (Intel Xeon).", "Together these used 2.8 vCPU-hours."]}}